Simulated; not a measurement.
{"formula": "ZnV3O8", "space_group": "P2_1/m", "property": "effective masses", "method": {"name": "r²SCAN+U without spin–orbit coupling or phonons, as the bare bands' conductivity masses, averaged over each edge's carriers at 300 K", "program": "The DFT code and BoltzTraP2 26.3.1"}, "notes": ["A carrier's mass is the harmonic mean over directions.", "The distance to the next band is the least at one k-point, among the states within 0.1 eV of the edge.", "A density-of-states mass is that of one band with both spins which would hold as many carriers.", "The moments are held in their order, which a real crystal may have lost at 300 K. Another order, even of nearly the same energy, can halve or double a heavy mass.", "Values are capped at 50 mₑ. A heavier mass is only rough, and the interpolation's noise can make it far too light.", "These masses can depend strongly on the U, and with the same U two codes differed by a quarter in one of our tests. Real carriers in such a crystal may hop as small polarons, which are left out.", "Coordinates of k are in the reciprocal axes of the conventional cell.", "The remaining notes are on the crystal's structure and ground state.", "r²SCAN+U can choose the wrong magnetic order, or give one to a crystal that really has none.", "A U can give moments to a compound with one d electron that really has none, as it does the metal SrVO₃, and VO₂, whose ions really pair."], "caution": "Some of these results are doubtful; see the notes after them.", "structure": {"cell": {"a": 6.875, "b": 3.551, "c": 12.477, "beta": 94.11}, "sites": [["Zn", "2e", 0.0346, -0.25, 0.3085], ["V", "2e", 0.3117, 0.25, 0.5059], ["V", "2e", 0.6168, 0.25, 0.8746], ["V", "2e", 0.7444, 0.25, 0.1204], ["O", "2e", 0.1393, 0.25, 0.405], ["O", "2e", 0.2072, 0.25, 0.6204], ["O", "2e", 0.3307, 0.25, 0.8511], ["O", "2e", 0.4585, 0.25, 0.0939], ["O", "2e", 0.6061, 0.25, 0.5047], ["O", "2e", 0.7228, 0.25, 0.7616], ["O", "2e", 0.8114, 0.25, 0.9935], ["O", "2e", 0.9381, 0.25, 0.2096]], "relaxed_in": "r²SCAN+U (U = 1 eV on V)", "starting_structure": "a calculated one from the Open Quantum Materials Database"}, "values": {"electron_mass_mₑ": 3.9, "electron_masses_by_direction_mₑ": {"along b": 2.1, "along a": 3.8, "normal to the ab plane": "over 50"}, "electron_density_of_states_mass_mₑ": 3.8, "effective_density_of_conduction_states_at_300_K_per_cm3": 1.9e+20, "conduction_bottom_at": "near k = (0, 0.45, 0.44)", "distance_to_the_next_conduction_band_of_its_spin_eV": 0.0, "distance_to_the_conduction_bottom_of_the_other_spin_eV": 0.19, "hole_mass_mₑ": 8.1, "hole_masses_by_direction_mₑ": {"along b": 2.8, "along a": "over 50", "normal to the ab plane": "over 50"}, "hole_density_of_states_mass_mₑ": 8.8, "effective_density_of_valence_states_at_300_K_per_cm3": 6.6e+20, "valence_top_at": "near k = (0, 0.45, 0.44)", "distance_to_the_next_valence_band_of_its_spin_eV": 0.0, "distance_to_the_valence_top_of_the_other_spin_eV": 1.88}, "ground_state": {"method": "r²SCAN+U", "program": "dft", "energy_above_hull_meV_per_atom": 37, "magnetic_order": "ferromagnetic", "kind_of_order_is_decided_in_this_method": false}, "notes_on_the_results": {"notes": ["Electrons, whose edge lies at a point near k = (0, 0.45, 0.44): 2.06 mₑ along b, 3.76 along a and 97 normal to the ab plane, with a harmonic mean of 3.94. Their density-of-states mass, that of one band with both spins which would hold as many carriers as all their valleys do, is 3.82 mₑ. At the edge's own wavevector, the next band of its spin lies 0.04 eV higher. Among the states within 0.1 eV of the edge, that vertical distance falls to zero. The other spin's edge lies about 0.19 eV higher.", "Holes, whose edge lies at a point near k = (0, 0.45, 0.44): 2.77 mₑ along b, 120 along a and 1400 normal to the ab plane, with a harmonic mean of 8.11. Their density-of-states mass, that of one band with both spins which would hold as many carriers as all their valleys do, is 8.84 mₑ. At the edge's own wavevector, the next band of its spin lies 0.05 eV lower. Among the states within 0.1 eV of the edge, that vertical distance falls to zero. The other spin's edge lies about 1.88 eV lower.", "The gap of these bands, 0.85 eV, is well under HSE06's, 2.11, but HSE06 can overstate the gaps of such compounds, so either may be the nearer.", "The remaining notes are on the crystal's structure and ground state.", "The crystal's relaxation moved far from the starting structure.", "The crystal lies 37 meV per atom above another structure of this formula, a measured one (COD 1525827) in space group Iba2.", "The magnetic order is undecided, since the lowest states are too close to rank with confidence."], "on_the_method": {"known_error": "We have no test on magnets or on bands as narrow as its electrons' and holes', whose masses depend strongly on the functional and the U, and whose real carriers often hop as small polarons."}}, "run_times": {"this_property": ["r²SCAN+U single point with band energies, 6 runs (24 atoms, 144 k-points, spin-polarised): from 21 s (bands at 2 k-points) to 69 s (bands at 320 k-points) on 16 vCPUs (AMD EPYC), summing to 5.0 min.", "BoltzTraP2, band interpolation and Boltzmann transport (24 atoms, 10 bands, 428 irreducible k-points): 6 s on 4 vCPUs (Intel Xeon).", "Together these used 80 vCPU-minutes."]}}